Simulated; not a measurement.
{"formula": "In2O3", "space_group": "Ia-3", "property": "relaxed structure and ground state", "method": {"name": "PBE0", "program": "dft", "in_general": "The crystal is relaxed with density functional theory in a plane-wave PAW code, using PBE0, a hybrid functional with a quarter of exact exchange, with spin. DFT starts from a learned potential's guess (PET-MAD or PET-OMat) where that lies near the starting structure, and from the starting structure too where the guess goes far. A few collinear magnetic orders are tried wherever a moment survives, and the relaxation keeps the starting symmetry unless such an order lowers it. All this is at 0 K, for perfectly ordered crystals, without zero-point energy, spin–orbit coupling, a Hubbard U or long-range dispersion forces. Here r²SCAN relaxes each crystal first and searches its magnetic orders. PBE0 then relaxes it again on a coarser k-mesh, and its energy is corrected to the usual mesh by the change that r²SCAN shows between the two. In HSE06, where we tested it, that leaves an error of about 2 meV per atom in an insulator, and up to 20 in a metal. Where both functionals give a crystal no moments and a gap of over 0.15 eV, and r²SCAN shows that the coarser mesh displaces its structure, that is corrected in the same way."}, "structure": {"cell": {"a": 10.136}, "sites": [["In", "8a", 0, 0, 0], ["In", "24d", 0.2839, 0, 0.25], ["O", "48e", 0.0955, 0.1401, 0.6322]], "relaxed_in": "PBE0", "starting_structure": "a measured one from the Crystallography Open Database", "before_relaxation": {"space_group": "Ia-3", "cell": {"a": 10.117}, "sites": [["In", "8a", 0, 0, 0], ["In", "24d", 0.2837, 0, 0.25], ["O", "48e", 0.0942, 0.1412, 0.6296]]}}, "values": {"volume_Å3_per_atom": 13.02, "density_g_per_cm3": 7.08, "formation_energy_eV_per_atom": -1.657, "band_gap_eV": 3.33, "least_direct_gap_eV": 3.33, "magnetic_order": "none"}, "measured": ["Measured at an unlisted temperature: a = 10.117 Å (Marezio, Acta Crystallographica, 1966; COD 2310009). The relaxed volume is 0.6% larger. In the measured cell, the relaxed fractional coordinates put every atom within 0.04 Å of its measured place."], "notes_on_the_results": {"notes": ["Relaxed In₂O₃: space group Ia-3, 40 atoms in the primitive cell, 13.02 Å³ per atom, 7.08 g/cm³", "Neighbours: In1 has 6 O at 2.18 Å [InO₆ octahedron, angles 81 to 99°]. In2 has 6 O (2 at 2.13, 2 at 2.20 and 2 at 2.22 Å). O has 4 In at 2.13 to 2.22 Å. The shortest In–In distance is 3.35 Å.", "Formation energy: −1.657 eV per atom, from tetragonal In (space group I4/mmm) and O₂ molecules.", "Magnetism: no moments.", "r²SCAN had relaxed the crystal to 13.10 Å³ per atom.", "Band gap (PBE0): 3.33 eV, direct, at Γ. On this structure r²SCAN's gap is 1.69 eV, and direct."]}, "run_times": {"this_calculation": ["The learned potential PET-MAD, first guess at the structure, which DFT may not use (40 atoms): 16 s on 4 vCPUs (Intel Xeon).", "r²SCAN single point, 2 runs (40 atoms, 3×3×3 k-mesh): 11 s and 43 s (spin-polarised) on 4 vCPUs.", "r²SCAN single point (40 atoms, 5×5×5 k-mesh): 3 s on one H100 GPU.", "r²SCAN single point (40 atoms, 5×5×5 k-mesh): 11 s on 16 vCPUs (AMD EPYC).", "r²SCAN relaxation (40 atoms, 3×3×3 k-mesh, 6 steps): 6 s on one H100 GPU.", "PBE0 relaxation (40 atoms, 3×3×3 k-mesh, 4 steps): 3.2 min on 32 vCPUs (AMD EPYC).", "r²SCAN single point with band energies (40 atoms, 3×3×3 k-mesh, bands at 25 k-points): 20 s on 16 vCPUs (AMD EPYC).", "r²SCAN single point with band energies (40 atoms, 3×3×3 k-mesh, bands at 2 k-points): 17 s on 4 vCPUs (AMD EPYC).", "PBE0 single point with band energies (40 atoms, 3×3×3 k-mesh, bands at 1 k-point): 64 s on 32 vCPUs (AMD EPYC).", "Together these used 2.5 vCPU-hours and 8 s of an H100."]}}